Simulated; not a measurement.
{"series": "added F (2 for each (1×1) cell), on bare bcc (110) faces of the class: metal", "what_changes": "the material, and with it the slab's cell and thickness", "about": "These values are gathered from the members' own records, and the series may have further members that aren't given here. A pair of members is compared in the methods that have both. The methods disagree on it if two put it in opposite orders, each by more than any stated margin, and it's otherwise too close to tell if one is within that margin. Signs are counted likewise. A percentage is null where the mean size is within the margin. Agreement between methods doesn't show that they're right.", "quantities": [{"quantity": "the mean energy of 1/2 F₂(g) → F(surface), in eV", "methods_and_checks": ["r²SCAN+rVV10, on the lowest structures that a search on learned potentials and DFT's relaxations found. A mean or a change counts from the starting surface. RPBE and rev-vdW-DF2 are single points on the r²SCAN+rVV10 structures and lattice, and of those only rev-vdW-DF2 has dispersion. The cell keeps the untreated lattice, so a modified layer can be strained. Energies have no zero-point, thermal or spin–orbit terms, and none is a barrier. Against measurements, r²SCAN+rVV10 overbound atoms on metals by a mean 12% of their bonds (28% for halogens), where RPBE erred by 5%, and its shifts of levels were off by 38%. Both missed our marks."], "members": [{"member": "bare Mo(110), at 28.6 per nm²", "note": "Back bonds broken in the cell: 18. Added atoms that lie beneath a neighbour: 6. Atoms other than H, N, O, S and halogens that lie over 1.2 Å from the starting places that they best match: 4 Mo (up to 3.8 Å; 4 lifted by over 1.5 Å, and at most 3.7).", "r²SCAN+rVV10": -3.67, "RPBE": -3.07, "rev-vdW-DF2": -3.4}, {"member": "bare Nb(110), at 26.1 per nm²", "note": "Back bonds broken in the cell: 11. Added atoms that lie beneath a neighbour: 3. Atoms other than H, N, O, S and halogens that lie over 1.2 Å from the starting places that they best match: 2 Nb (up to 4.3 Å; 2 lifted by over 1.5 Å, and at most 3.9).", "r²SCAN+rVV10": -4.48, "RPBE": -3.85, "rev-vdW-DF2": -4.18}, {"member": "bare W(110), at 28.3 per nm²", "note": "Back bonds broken in the cell: 12. Added atoms that lie beneath a neighbour: 2. Atoms other than H, N, O, S and halogens that lie over 1.2 Å from the starting places that they best match: 2 W (up to 4.9 Å; 2 lifted by over 1.5 Å, and at most 4.1).", "r²SCAN+rVV10": -3.75, "RPBE": -3.2, "rev-vdW-DF2": -3.51}], "agreement": {"margin": 0.03, "all methods": {"on_each_member's_sign": {"agree": 3, "disagree": 0}, "on_each_pair's_order": {"agree": 3, "disagree": 0}}, "RPBE against r²SCAN+rVV10": {"on_each_member's_sign": {"agree": 3, "disagree": 0}, "on_each_pair's_order": {"agree": 3, "disagree": 0}, "mean_difference": 0.593, "mean_absolute_difference_as_percent_of_the_mean_size": 15.0, "mean_absolute_difference_in_changes_between_members_as_percent_of_their_mean_size": 9.9}, "rev-vdW-DF2 against r²SCAN+rVV10": {"on_each_member's_sign": {"agree": 3, "disagree": 0}, "on_each_pair's_order": {"agree": 3, "disagree": 0}, "mean_difference": 0.27, "mean_absolute_difference_as_percent_of_the_mean_size": 6.8, "mean_absolute_difference_in_changes_between_members_as_percent_of_their_mean_size": 7.4}}}, {"quantity": "the change of the work function, in eV", "methods_and_checks": ["r²SCAN+rVV10, on the lowest structures that a search on learned potentials and DFT's relaxations found. A mean or a change counts from the starting surface. RPBE and rev-vdW-DF2 are single points on the r²SCAN+rVV10 structures and lattice, and of those only rev-vdW-DF2 has dispersion. The cell keeps the untreated lattice, so a modified layer can be strained. Energies have no zero-point, thermal or spin–orbit terms, and none is a barrier. Against measurements, r²SCAN+rVV10 overbound atoms on metals by a mean 12% of their bonds (28% for halogens), where RPBE erred by 5%, and its shifts of levels were off by 38%. Both missed our marks. A rebuilt layer's shift of levels depends on the structure that its search ended in, which all the methods share. In 76 such layers a second search moved it by a mean 22% (0.24 eV) in r²SCAN+rVV10, and by up to 2 eV, with a change of sign. It moved 78 plain overlayers' shifts by a mean 4%, and seven of those by 0.05 to 0.5 eV."], "members": [{"member": "bare Mo(110), at 28.6 per nm²", "r²SCAN+rVV10": 2.17, "RPBE": 2.09, "rev-vdW-DF2": 2.05}, {"member": "bare Nb(110), at 26.1 per nm²", "r²SCAN+rVV10": 0.77, "RPBE": 0.8, "rev-vdW-DF2": 0.82}, {"member": "bare W(110), at 28.3 per nm²", "r²SCAN+rVV10": 0.65, "RPBE": 0.63, "rev-vdW-DF2": 0.65}], "agreement": {"margin": 0.03, "all methods": {"on_each_member's_sign": {"agree": 3, "disagree": 0}, "on_each_pair's_order": {"agree": 3, "disagree": 0}}, "RPBE against r²SCAN+rVV10": {"on_each_member's_sign": {"agree": 3, "disagree": 0}, "on_each_pair's_order": {"agree": 3, "disagree": 0}, "mean_difference": -0.0233, "mean_absolute_difference_as_percent_of_the_mean_size": 3.6, "mean_absolute_difference_in_changes_between_members_as_percent_of_their_mean_size": 7.2}, "rev-vdW-DF2 against r²SCAN+rVV10": {"on_each_member's_sign": {"agree": 3, "disagree": 0}, "on_each_pair's_order": {"agree": 3, "disagree": 0}, "mean_difference": -0.0233, "mean_absolute_difference_as_percent_of_the_mean_size": 4.7, "mean_absolute_difference_in_changes_between_members_as_percent_of_their_mean_size": 11.2}}}]}